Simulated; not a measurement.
{"formula": "Sb4Se3S3", "space_group": "P2_1/m", "property": "orbital make-up of the electronic states", "method": {"name": "r²SCAN+rVV10, with Löwdin's projections of the states", "program": "our DFT code", "known_error": "In our tests on 61 crystals, our DFT code and VASP agreed within 0.05 eV on a centre and 1 point on a share nine times in ten, but another choice of orbitals often changes a share by 10 to 60% of itself, and typically moves a centre by 0.1 eV, or by 0.3 for an early metal's d and 0.7 for a metal's p."}, "notes": ["Our DFT code projects the states on free atoms' orbitals, made orthogonal by Löwdin's method, and our own script averages over energy, so counts and shares are approximate.", "A shell's centre is the mean energy of the middle 80% of its filled states, over all its element's atoms, and its marks are the means around their 10% and 90% points. Its count includes its share of the bonds, so a formally empty shell has one too.", "Energies are from the valence-band top, and states are counted down to −17 eV. A shell may have gaps between its marks, so its centre is a mean and needn't be a level. Weight in a distant band can pull a mark far out, and the centre too.", "The shares of the highest filled and the lowest empty state are means over any states that are degenerate with them. Those within 0.3 eV can differ, since a flatter band nearby can outweigh that state.", "The rest of the states lies in shells that aren't named, such as most elements' outer s, or in no orbital, as between the atoms.", "These states are calculated without spin–orbit coupling, which would split Sb 5p and Se 4p.", "The remaining notes are on the crystal's structure and ground state.", "Without spin–orbit coupling, a narrow gap in r²SCAN+rVV10 of a compound of Sb, Te, Hg or Tl can be too wide as well as too narrow."], "structure": {"cell": {"a": 11.366, "b": 3.913, "c": 11.876, "beta": 91}, "sites": [["Sb", "2e", 0.0246, 0.25, 0.3555], ["Sb", "2e", 0.4655, 0.25, 0.858], ["Sb", "2e", 0.6762, 0.25, 0.5312], ["Sb", "2e", 0.8296, 0.25, 0.0269], ["Se", "2e", 0.443, 0.25, 0.3698], ["Se", "2e", 0.697, 0.25, 0.2094], ["Se", "2e", 0.817, 0.25, 0.7128], ["S", "2e", 0.0586, 0.25, 0.8836], ["S", "2e", 0.1237, 0.25, 0.5415], ["S", "2e", 0.3784, 0.25, 0.0462]], "relaxed_in": "r²SCAN+rVV10", "starting_structure": "an ordered model of a disordered alloy, made by putting other elements into a structure from the Materials Project or the Crystallography Open Database and relaxing it with the learned potential PET-OMat"}, "values": {"filled_shells": {"Sb 5s": {"electrons_per_atom": 1.9, "centre_eV": -8.22, "lower_mark_eV": -13.0, "upper_mark_eV": -1.3}, "Sb 5p": {"electrons_per_atom": 2.4, "centre_eV": null, "lower_mark_eV": null, "upper_mark_eV": -1.5}, "Se 4p": {"electrons_per_atom": 4.4, "centre_eV": -2.44, "lower_mark_eV": -5.9, "upper_mark_eV": -0.6}, "S 3p": {"electrons_per_atom": 4.6, "centre_eV": -2.72, "lower_mark_eV": -6.1, "upper_mark_eV": -0.7}}, "shares_within_0.3_eV_of_the_valence_band_top_percent": {"Se 4p": 51, "S 3p": 26, "Sb 5s": 13, "Sb 5p": 8, "the rest": 2}, "shares_within_0.3_eV_of_the_conduction_band_bottom_percent": {"Sb 5p": 60, "S 3p": 11, "Se 4p": 6, "Sb 5s": 4, "the rest": 18}, "shares_of_the_highest_filled_state_percent": {"Se 4p": 57, "S 3p": 20, "Sb 5s": 13, "Sb 5p": 7, "the rest": 3}, "shares_of_the_lowest_empty_state_percent": {"Sb 5p": 60, "S 3p": 13, "Se 4p": 4, "Sb 5s": 4, "the rest": 20}}, "ground_state": {"method": "r²SCAN+rVV10", "program": "our DFT code", "energy_above_hull_meV_per_atom": 1, "magnetic_order": "none"}, "notes_on_the_results": {"notes": ["Part of Sb 5p lies far down, among the s bands, which pull its lower mark down to −11.6 eV, and can pull its centre too, which comes out at −4.15 eV, so neither is given as a value."]}, "run_times": {"this_property": ["Our DFT code, r²SCAN+rVV10 single point with density of states (20 atoms, 63 k-points, 350-point k-mesh for the density of states): 37 s on 16 vCPUs (AMD EPYC)."]}}